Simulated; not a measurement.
{"formula": "NiMoO4", "space_group": "Cmcm", "property": "lattice thermal conductivity", "of": {"temperature_K": 600}, "method": {"name": "the phonons' Boltzmann equation with three-phonon, four-phonon and isotope scattering but none by spins, and wave-like tunnelling between branches, on forces from r²SCAN+U", "program": "The DFT code, phono3py 4.13 and FourPhonon 1.3, with our own scripts for the force constants", "known_error": "In our test of r²SCAN near 300 K on 44 crystals that are bonded in three dimensions, it lay typically 13% above single crystals' measured values and 50% above polycrystals', and one in ten was off by a factor of 2. None of those was a metal or a magnet, or held hydrogen."}, "notes": ["The crystal is taken as perfectly ordered, and any mixing of its elements on one kind of site, as in a solid solution, would usually lower the conductivity, and greatly if their masses differ widely.", "The conductivity is a mean over directions, for the perfect lattice as it is at 0 K, whether or not that survives to this temperature.", "The force constants were fitted to the forces in 118 randomly displaced supercells, with Born charges found by perturbation theory with PBEsol+U, on the crystal as relaxed in that, with a U of 4.38 eV on Mo and 6.2 eV on Ni.", "The forces are those of the antiferromagnetic state that was calculated, at 0 K. Heat that the spins carry is left out, and so is their scattering of phonons. That scattering would lower the lattice's part, above all where the spins are disordered. In our test at 300 K, MnF₂, MnO and MnTe, and NiO and Fe₂O₃ with a U, came out at 0.7 to 1.4 times their measured conductivities, but Cr₂O₃ at 3.4 times.", "The strongest bonds set the cubic forces' share, which says little of a loosely held atom.", "The carriers' medians are weighted by the heat that each mode carries, and that of the free path needn't be the product of the other two. These medians follow whichever modes still carry the heat, so more scattering can raise them.", "Branches are counted from the lowest at each wavevector.", "The phonons' mesh has 810 wavevectors, and a listed mode's share of the heat is that of all its equivalent wavevectors together. The modes nearest Γ also stand for the longer waves that the mesh misses, so their shares, and those of the lowest frequencies, depend on the mesh.", "Tunnelling between branches is in the conductivity, and is left out of the shares of the heat and of the medians.", "An element's sites are numbered in the order in which the structure lists them.", "The heat capacity and the diffusivity too are the vibrations' alone.", "Wavevectors q are in the reciprocal axes of the conventional cell.", "The remaining notes are on the crystal's structure and ground state.", "In our tests on oxides of divalent Mn or Ni, the gap in r²SCAN with a U was mostly too narrow, by up to 1.8 eV.", "r²SCAN+U can choose the wrong magnetic order, or give one to a crystal that really has none."], "structure": {"cell": {"a": 5.697, "b": 8.578, "c": 6.228}, "sites": [["Ni", "4a", 0, 0, 0], ["Mo", "4c", 0, 0.3547, 0.25], ["O", "8f", 0, 0.2356, 0.0249], ["O", "8g", 0.2414, 0.9777, 0.25]], "relaxed_in": "r²SCAN+U (U = 2.4 eV on Ni and 2.7 eV on Mo)", "starting_structure": "a calculated one from the Open Quantum Materials Database"}, "values": {"conductivity_W_per_m_K": 4.7, "conductivity_by_axis_W_per_m_K": {"a": 5.2, "b": 4.5, "c": 4.3}, "isotopically_pure_conductivity_W_per_m_K": 4.7, "conductivity_in_100_nm_grains_W_per_m_K": 3.6, "conductivity_by_axis_within_one_100_nm_grain_W_per_m_K": {"a": 4.0, "b": 3.3, "c": 3.5}, "frequency_below_which_heat_is_carried_in_100_nm_grains_cm-1": {"50%": 84, "90%": 248}, "percent_of_heat_by_the_lowest_three_branches_in_100_nm_grains": 67, "lattice_thermal_diffusivity_mm2_per_s": 1.6, "isochoric_heat_capacity_MJ_per_m3_K": 2.97, "heat_carriers": {"median_free_path_nm": 18, "median_speed_km_per_s": 2.9, "median_lifetime_ps": 5.3, "percent_of_heat_capacity_that_carries_half_the_heat": 1.2}, "frequency_below_which_heat_is_carried_cm-1": {"50%": 68, "90%": 212}, "percent_of_heat_by_frequency_cm-1": {"0 to 50": 33, "50 to 100": 38, "100 to 150": 13, "150 to 200": 5, "200 to 250": 4, "250 to 300": 2, "300 to 350": 1, "over 350": 5}, "percent_of_heat_by_branch": {"1": 28, "2": 25, "3": 22, "4": 4, "5": 3, "6": 3, "7 to 36": 16}, "modes_that_carry_the_most_heat": [{"branch": 3, "at": "q = (0, 1/5, 0)", "equivalent_wavevectors": 2, "frequency_cm-1": 38, "speed_km_per_s": 4.8, "lifetime_ps": 28, "percent_of_heat": 2.3}, {"branch": 3, "at": "q = (1/9, 0, 0)", "equivalent_wavevectors": 2, "frequency_cm-1": 42, "speed_km_per_s": 6.3, "lifetime_ps": 21, "percent_of_heat": 2.3}, {"branch": 1, "at": "q = (1/9, 0, 1/9)", "equivalent_wavevectors": 4, "frequency_cm-1": 27, "speed_km_per_s": 3.0, "lifetime_ps": 53, "percent_of_heat": 2.2}, {"branch": 2, "at": "q = (1/9, 1/5, 1/9)", "equivalent_wavevectors": 8, "frequency_cm-1": 38, "speed_km_per_s": 3.2, "lifetime_ps": 20, "percent_of_heat": 1.9}, {"branch": 3, "at": "q = (1/9, 1/5, 0)", "equivalent_wavevectors": 4, "frequency_cm-1": 55, "speed_km_per_s": 5.6, "lifetime_ps": 11, "percent_of_heat": 1.8}, {"branch": 1, "at": "q = (1/9, 0, 0)", "equivalent_wavevectors": 2, "frequency_cm-1": 19, "speed_km_per_s": 3.0, "lifetime_ps": 72, "percent_of_heat": 1.8}, {"branch": 3, "at": "q = (1/9, 1/5, 1/9)", "equivalent_wavevectors": 8, "frequency_cm-1": 62, "speed_km_per_s": 5.2, "lifetime_ps": 6.9, "percent_of_heat": 1.7}, {"branch": 3, "at": "q = (0, 0, 1/9)", "equivalent_wavevectors": 2, "frequency_cm-1": 27, "speed_km_per_s": 4.4, "lifetime_ps": 34, "percent_of_heat": 1.6}], "heat_capacity_weighted_anharmonic_linewidth_percent_of_frequency": 3.6, "cubic_forces_at_classical_thermal_displacements_percent_of_harmonic": 20, "four_phonon_percent_of_heat_carrying_phonons_scattering": 10, "tunnelling_percent_of_conductivity": 8}, "ground_state": {"method": "r²SCAN+U", "program": "dft", "energy_above_hull_meV_per_atom": 11, "magnetic_order": "antiferromagnetic"}, "notes_on_the_results": {"notes": ["The conductivity would be 13% higher without four-phonon scattering, and unchanged in the relaxation-time approximation.", "Our own correction for the longest sound waves, which phono3py's mesh samples poorly, gives 11% of the conductivity.", "The grains' walls are taken to scatter every phonon. The conductivity in grains includes 0.38 W/(m K) of tunnelling, which was calculated again with the walls' scattering added to the modes' widths. The values by axis within one grain include tunnelling.", "Tunnelling isn't calculated again for the mean values without four-phonon scattering and with one isotope of each element, but is held at 0.38 W/(m K).", "By the fitted force constants, the lowest optical mode at Γ is 116 cm⁻¹, moving the atoms mostly along c, with 61% of its kinetic energy on Mo and 39% on O (38% on O1); and the lowest mode of the waves that double the cell, at q = (0, 0, 1/2), is 80 cm⁻¹, moving the atoms mostly along a, with 47% of its kinetic energy on Mo, 28% on O (15% on O2 and 13% on O1) and 25% on Ni. A mode can be low because its atoms are heavy, so these shares needn't show which atom is held most loosely.", "A separate calculation of its harmonic spectrum, by frozen waves, found no imaginary mode at its own wavevectors.", "The remaining notes are on the crystal's structure and ground state.", "The crystal lies 11 meV per atom above another structure of this formula, one from the Materials Project in space group P2/c."]}, "run_times": {"this_property": ["Drawing of randomly displaced supercells: 1 s on 4 vCPUs (Intel Xeon).", "r²SCAN+U single point, 108 runs (spin-polarised): from 14 s (60 atoms, 4 k-points) to 43 s (60 atoms, 12 k-points) on 16 vCPUs (AMD EPYC), summing to 38 min.", "r²SCAN+U single point, 14 runs (36 atoms, spin-polarised): from 25 s (6 k-points) to 40 s (2×2×2 k-mesh) on 4 vCPUs (AMD EPYC), summing to 7.8 min.", "PBEsol+U single point (12 atoms, 60 k-points, spin-polarised): 12 s on 4 vCPUs (AMD EPYC).", "PBEsol+U single point (12 atoms, 294 k-points, spin-polarised): 11 s on 16 vCPUs (AMD EPYC).", "PBEsol+U relaxation (12 atoms, 60 k-points, spin-polarised, 5 steps): 14 s on 4 vCPUs (AMD EPYC).", "PBEsol+U single point with band energies, 3 runs (12 atoms, 294 k-points, spin-polarised): from 10 s (bands at 29 k-points) to 19 s (bands at 131 k-points) on 16 vCPUs (AMD EPYC), summing to 40 s.", "PBEsol+U DFPT permittivity and Born charges with their ground state (12 atoms, 60 k-points, spin-polarised): 80 s on 16 vCPUs (AMD EPYC).", "phono3py and FourPhonon, phonon Boltzmann transport with three-phonon scattering and randomly sampled four-phonon processes, after a fit of force constants to given forces (12 atoms, 810 three-phonon q-points): 4.0 min on 16 vCPUs (AMD EPYC).", "Together these used 12 vCPU-hours."]}}